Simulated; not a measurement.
{"formula": "Ba3SrZn2W2O12", "space_group": "R3m", "property": "point defect", "of": {"defect": "K on Ba's site", "site": ["Ba", "3a", 0, 0, 0.2499]}, "method": {"name": "HSE06 supercell at one k-point, with the atoms held where r²SCAN left them after a search in PBEsol, and corrected for its size", "program": "VASP 6.6.1, with our DFT code for the band gap and the permittivities, and pydefect 0.10.1 for the correction", "known_error": "Only two deep acceptors' levels were checked, which were 0.06 and 0.13 eV deeper than measured; it binds localised holes less deeply than our study in r²SCAN, by up to 2 eV in the widest gaps."}, "notes": ["This K has no valence electron left to give once the defect's charge is −1, so at +1 the further holes are on the host's atoms. Only the nearest neighbours are listed, so longer bonds may be left out.", "In such a compound of W, HSE06's gap may be too wide as well as too narrow, and the levels' depths err with it.", "The remaining notes are on the crystal's structure and ground state.", "In a wide-gap oxide of Ti, V, Nb, Ta, Mo or W, the gap in r²SCAN is typically 0 to 15% below the measured edge of absorption, by our tests."], "caution": "Some of these results are doubtful; see the notes after them.", "values": {"host_band_gap_eV": 4.48, "stable_charges": [1, -1], "further_charges_may_be_stable": true, "transition_levels": [{"charges": "+1/-1", "above_valence_band_eV": 0.71, "below_conduction_band_eV": 3.77}]}, "structure": {"cell": {"a": 5.716, "c": 27.984}, "sites": [["Ba", "3a", 0, 0, 0], ["Ba", "3a", 0, 0, 0.2499], ["Ba", "3a", 0, 0, 0.4997], ["Sr", "3a", 0, 0, 0.7498], ["Zn", "3a", 0, 0, 0.1246], ["Zn", "3a", 0, 0, 0.6251], ["W", "3a", 0, 0, 0.3756], ["W", "3a", 0, 0, 0.8739], ["O", "9b", 0.1576, 0.8424, 0.8339], ["O", "9b", 0.1599, 0.8401, 0.3362], ["O", "9b", 0.1745, 0.8255, 0.0816], ["O", "9b", 0.1748, 0.8252, 0.5806]], "relaxed_in": "r²SCAN", "starting_structure": "a calculated one from the Materials Project"}, "ground_state": {"method": "r²SCAN", "program": "our DFT code", "energy_above_hull_meV_per_atom": 6, "magnetic_order": "none"}, "notes_on_the_results": {"notes": ["Charges from +1 to −1 were calculated, in a supercell of 60 atoms whose images lie 9.9 Å apart. There, at one mean-value k-point, away from Γ, VASP relaxed eleven defect structures with PBEsol, and then, with r²SCAN, the best at each charge that the defect held. A relaxation stops, often at its first step in the second functional, once it is predicted to gain under 4 meV more in the first or 8 meV in the second, and that gain is counted. One that runs out of steps may have up to 50 meV left. The size correction (after Kumagai and Oba) uses a static permittivity of 34 to 36 by axis. Of three sites it is on the one that is lowest at a charge of −1, by 0.07 and 0.08 eV in PBEsol. Its other charges were started only there, and on another site its levels may differ.", "VASP then ran HSE06 on three of the defect's structures and on the perfect cell, with the atoms held. Those are the states that were stable in r²SCAN or might become so, and the hybrid hasn't tested any other charge. The valence-band top is the perfect cell's highest level, moved by r²SCAN's step from its k-point to the true top, and the gap of 4.5 eV is HSE06's by our DFT code. These values leave out spin–orbit coupling, which narrows the ground state's gap by 0.09 eV.", "As the Fermi level rises through the gap, the defect's charge goes from +1 to −1. (+1/−1) lies 0.71 eV above the valence-band top and 3.77 eV below the conduction-band bottom. It takes more than one electron at once, but there the charge 0 lies 0.05 eV higher, so near that a negative U isn't shown.", "Counting from the valence-band top, the study from r²SCAN's energies, in the same gap, has (+1/0) unsettled at 0.48 eV; (0/−1) at 0.75 eV. That study's energy at a charge of 0 isn't plain r²SCAN's, whose self-interaction tends to spread a carrier. The trapped hole's energy is taken from its orbital, as calculated in the same structure without that carrier.", "At a charge of −1, it has 12 O at 2.88 to 2.95 Å, 4 Zn at 3.48 Å and 4 W at 3.49 Å, where Ba had 12 O at 2.86 to 2.89 Å, 4 Zn at 3.50 Å and 4 W at 3.51 Å. At a charge of +1, it has 11 O at 2.58 to 2.99 Å, where Ba had 12 O at 2.86 to 2.89 Å (of which 1 O is now 3.33 Å away), and 2 O atoms have moved 0.6 to 0.7 Å towards the defect's site, and two O have formed a bond of 1.54 Å.", "At a charge of +1, HSE06 leaves a force of 0.7 eV/Å, net of any in the perfect cell, on an atom, so that state might gain up to some tenths of an eV by relaxing. With self-interaction taken out, the study in r²SCAN traps a hole 0.75 eV from the valence-band top, at a charge of 0. Methods can differ by half an eV or more on such a carrier, even on one structure."]}, "run_times": {"this_property": ["Our DFT code, r²SCAN single point (20 atoms, 32 k-points): 15 s on 4 vCPUs (Intel Xeon).", "Our DFT code, HSE06 single point with band energies (20 atoms, 25 k-points, bands at 3 k-points): 63 s on 16 vCPUs (AMD EPYC).", "Our DFT code, r²SCAN single point with band energies (20 atoms, 108 k-points, bands at 4 k-points): 24 s on 4 vCPUs (Intel Xeon).", "Our DFT code, r²SCAN DFPT Γ-point phonons, permittivity and Born charges with their ground state (20 atoms, 32 k-points, further k-points of its own for the field's response): 41 s on 16 vCPUs (AMD EPYC).", "pydefect, finite-size charge corrections, 20 runs: 2 to 3 s each on 4 vCPUs, summing to 45 s.", "Its runs, timed or not, include those on the perfect crystal, and the semilocal search for the defect's structures."]}}